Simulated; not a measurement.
{"formula": "YbMo2Al4", "space_group": "I4/mmm", "property": "surface energy and work function", "of": {"face": "(1 0 0)", "termination": "2 Al, with YbMo2 at 1.31 Å beneath it as cut"}, "method": {"name": "r²SCAN on a slab", "program": "dft", "known_error": "In our r²SCAN tests on four faces of Fe and Ni, work functions were 0.25 to 1.0 eV too low, and Fe's mean surface energy matched measurement; other magnets' are untested."}, "notes": ["The slab was started in the crystal's magnetic order, and no other was tried at the face.", "Its f electrons can settle in other orbitals than the crystal's, which isn't checked directly. In our tests that moved a metal's surface energy by about 0.1 J/m², and made an oxide's far too high.", "The surface stress is rough: in our test on one face of a metal, it went from 0.8 to 1.9 N/m with the mesh and the thickness.", "The moments are sizes, for each element's outermost atoms, however deep those lie. Each is within a sphere whose radius is about 0.4 of its atom's shortest bond, so a change in that bond at the face changes the value by that alone.", "The cut breaks 22.5 Mo–Al (2.77 Å), 11.2 Al–Al (2.85 Å) and 11.2 Yb–Al (2.90 Å) bonds per nm², for the two new faces together.", "The slab is bare and stoichiometric. A learned potential (PET-OMat) chose its cut and starting positions, from which r²SCAN relaxed it. A reconstruction may have been missed, and no other thickness was tried.", "The values leave out spin–orbit coupling.", "The remaining notes are on the crystal's structure and ground state.", "r²SCAN binds trivalent Yb too weakly, by about 0.6 eV for each Yb atom beyond its usual error, and divalent YbCl₂ by 0.4, in our tests against measurement. It also puts Yb's filled 4f levels too high, which narrows the gap of a compound of divalent Yb or closes it."], "caution": "The crystal's structure or ground state is in some doubt; see the notes after the results.", "values": {"surface_energy_J_per_m2": 1.96, "work_function_eV": 4.29, "tensile_surface_stress_averaged_over_directions_N_per_m": 3.3, "outer_atoms_move_out_from_slab_middle_A": {"Al": -0.01}, "moment_within_spheres_of_topmost_atoms_μB": {"Yb": 0.2}, "their_moment_within_spheres_in_the_crystal_μB": {"Yb": 0.32}}, "structure": {"cell": {"a": 6.71, "c": 5.309}, "sites": [["Yb", "2a", 0, 0, 0], ["Mo", "4d", 0, 0.5, 0.25], ["Al", "8h", 0.3051, 0.3051, 0]], "relaxed_in": "r²SCAN", "starting_structure": "a calculated one from the Materials Project", "slab": {"atoms": 56, "thickness_A": 13.4, "surface_cell": {"a": 5.31, "b": 13.42, "gamma": 90.0}}}, "ground_state": {"method": "r²SCAN", "program": "dft", "energy_above_hull_meV_per_atom": 25, "magnetic_order": "antiferromagnetic", "kind_of_order_is_decided_in_this_method": false}, "notes_on_the_results": {"notes": ["The remaining notes are on the crystal's structure and ground state.", "The magnetic order is undecided, since the lowest states are too close to rank with confidence. DFT often gives a metal weak moments that the real one lacks, so this one's may not be real."]}, "run_times": {"this_property": ["The learned potential PET-OMat, first guess at the structure, which DFT may not use (14 atoms): 10 s on 4 vCPUs (AMD EPYC).", "The learned potential PET-OMat, screening and relaxations of candidate slabs, 3 runs (at most 96 atoms): from 29 s (1 face) to 3.5 min (12 faces) on 16 vCPUs, summing to 5.3 min.", "r²SCAN relaxation in a fixed cell, 5 runs (spin-polarised, cell with vacuum): from 57 s (28 atoms, 49 k-points, 5 steps) to 8.9 min (42 atoms, 28 k-points, 8 steps) on 16 vCPUs (AMD EPYC), summing to 22 min.", "r²SCAN single point, 7 runs (spin-polarised): from 53 s (14 atoms, 847 k-points) to 8.4 min (42 atoms, 50 k-points, cell with vacuum) on 16 vCPUs (AMD EPYC), summing to 17 min.", "Together these used 12 vCPU-hours.", "These runs were for 4 cuts of its faces together."]}}